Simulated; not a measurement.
{"material": "Si₀.₀₉₃₇₅Ge₀.₉₀₆₂₅/Al₀.₂₅Ga₀.₇₅As on Al₀.₂₅Ga₀.₇₅As(110)", "family": "junctions between semiconductors of different families", "design": {"substrate": "Al0.25Ga0.75As", "face": "110", "first": "Si0.09375Ge0.90625", "second": "Al0.25Ga0.75As"}, "junction": "Si₀.₀₉₃₇₅Ge₀.₉₀₆₂₅/Al₀.₂₅Ga₀.₇₅As on Al₀.₂₅Ga₀.₇₅As(110)", "substrate": "Al0.25Ga0.75As", "face": "110", "method": "VASP. Each layer is strained to the substrate's lattice and relaxed in r²SCAN+rVV10. Its band edges are HSE06's, plus the shift that spin–orbit coupling gives the valence edge in r²SCAN. A superlattice of the two, relaxed in r²SCAN, lines them up. An alloy's conduction edge is the centre of its lowest unfolded valley. Its valence edge comes from the centre of its cell's three top levels, split again by the standard three-band formula, with its parents' calculated splitting under this strain and the cell's own strength of spin–orbit coupling.", "check_against_measurements": {"summary": "Against 14 measured junctions between families, the barrier for holes missed by 0.38 eV on average and by up to 0.75. Ten have germanium or its tin alloy as one side, six of them from one laboratory, and all ten steps came out too large in size. Only two join a III–V to a II–VI, and both came out about 0.2 eV too small. The other two, with silicon and copper chloride, came out 0.6 eV too small, and silicon-rich layers were left out of these rules after that was seen. Ten were measured on (001), where the offset depends on the interface's make-up, and all were calculated on (110). Barriers for electrons missed by 0.34 on average, their changes were no better than predicting none, and the gaps weren't scored.", "properties": {"barrier for holes": {"bar": "missed, with values 0.38 eV off on average against a bar of 0.34, though its error in a change is 0.17 where predicting no change has 0.49", "least_change_taken_as_resolved": "0.65 eV"}}, "failed": {"barrier for electrons": "an error in a change of 0.34 eV, against a bar of 0.17 and 0.33 for predicting no change"}}, "limits": "The atoms are at rest and the interfaces abrupt. Each layer is taken as coherent and uniform, whether or not it could be grown so. This method's gaps are mostly too small, by up to about 0.3 eV in cubic III–V compounds, 0.5 in cubic II–VI ones and 0.9 in ZnO, so it can close a narrow gap that is really open. Real interfaces between families mix and dope each other, which is left out. Against the centre of the top levels in cells of 256 atoms, in r²SCAN without spin–orbit coupling, an alloy's valence edge was mostly within 0.04 eV, but up to 0.12 too low in alloys of very unlike anions, whose highest, partly localised level lay up to 0.18 above it. The small cell also mixes the valleys, so the conduction edge can lie 0.3 eV above the cell's lowest level, and is then uncertain by about 0.1.", "definition": "A barrier is the step in energy that a carrier meets in passing from the first layer into the second, as the mean of the superlattice's two interfaces. For electrons it is the second layer's conduction edge less the first's, and for holes the first layer's valence edge less the second's.", "barriers_eV": {"HSE06": {"electrons": 0.193, "holes": 0.726}, "HSE06 with spin–orbit coupling": {"electrons": 0.193, "holes": 0.694}}, "alignment_as_calculated": "of type I, with both carriers in the first layer, though its smaller barrier is near enough to zero for the method's error to change the type", "first_layer": {"material": "Si0.09375Ge0.90625", "cell": "one special quasirandom structure of 32 atoms", "unstrained_a_by_Vegards_law_A": 5.63, "mean_strain_in_plane_percent": 0.44, "strain_along_growth_axis_percent": -0.25, "mean_tensile_stress_in_plane_GPa": 0.8, "mean_bond_lengths_A": {"Ge–Ge": 2.45, "Si–Ge": 2.414, "Si–Si": 2.372}, "band_gap_eV": {"HSE06": 0.806, "HSE06 with spin–orbit coupling": 0.732}, "HSE06_valleys_above_conduction_edge_eV": {"L": [0.02, 0.0, 0.07, 0.08], "Δ": [0.19, 0.2, 0.21], "Γ": [0.26], "X": [0.33, 0.35, 0.32]}, "splitting_of_top_two_valence_bands_from_its_parents_under_this_strain_eV": 0.037, "small_cells_own_highest_level_above_the_valence_edge_eV": 0.006, "structure_before_relaxing": {"cell_A": [[7.997, 0.0, 0.0], [0.0, 11.31, 0.0], [0.0, 0.0, 7.941]], "symbols": ["Si", "Si", "Ge", "Ge", "Ge", "Ge", "Si", "Ge", "Ge", "Ge", "Ge", "Ge", "Ge", "Ge", "Ge", "Ge", "Ge", "Ge", "Ge", "Ge", "Ge", "Ge", "Ge", "Ge", "Ge", "Ge", "Ge", "Ge", "Ge", "Ge", "Ge", "Ge"], "positions_A": [[0.0, 0.0, 0.993], [0.0, 1.414, 2.978], [1.999, 2.828, 2.978], [1.999, 4.241, 0.993], [0.0, 0.0, 4.963], [0.0, 1.414, 6.948], [1.999, 2.828, 6.948], [1.999, 4.241, 4.963], [0.0, 5.655, 0.993], [0.0, 7.069, 2.978], [1.999, 8.482, 2.978], [1.999, 9.896, 0.993], [0.0, 5.655, 4.963], [0.0, 7.069, 6.948], [1.999, 8.482, 6.948], [1.999, 9.896, 4.963], [3.999, 0.0, 0.993], [3.999, 1.414, 2.978], [5.998, 2.828, 2.978], [5.998, 4.241, 0.993], [3.999, 0.0, 4.963], [3.999, 1.414, 6.948], [5.998, 2.828, 6.948], [5.998, 4.241, 4.963], [3.999, 5.655, 0.993], [3.999, 7.069, 2.978], [5.998, 8.482, 2.978], [5.998, 9.896, 0.993], [3.999, 5.655, 4.963], [3.999, 7.069, 6.948], [5.998, 8.482, 6.948], [5.998, 9.896, 4.963]]}, "structure_after_relaxing": {"cell_A": [[7.997, 0.0, 0.0], [0.0, 11.31, 0.0], [0.0, 0.0, 7.942]], "symbols": ["Si", "Si", "Ge", "Ge", "Ge", "Ge", "Si", "Ge", "Ge", "Ge", "Ge", "Ge", "Ge", "Ge", "Ge", "Ge", "Ge", "Ge", "Ge", "Ge", "Ge", "Ge", "Ge", "Ge", "Ge", "Ge", "Ge", "Ge", "Ge", "Ge", "Ge", "Ge"], "positions_A": [[0.004, 0.026, 1.015], [0.001, 1.394, 2.952], [1.968, 2.796, 2.974], [1.996, 4.214, 0.97], [0.004, 0.027, 4.941], [0.028, 1.417, 6.977], [1.994, 2.82, 6.953], [1.991, 4.208, 4.986], [0.005, 5.646, 0.988], [0.005, 7.064, 2.978], [1.995, 8.486, 2.974], [1.967, 9.928, 0.998], [0.005, 5.645, 4.968], [-0.0, 7.071, 6.949], [1.99, 8.493, 6.954], [1.994, 9.905, 4.96], [3.994, 0.004, 0.989], [3.998, 1.416, 2.978], [6.03, 2.796, 2.973], [6.002, 4.237, 0.996], [3.994, 0.004, 4.968], [3.971, 1.439, 6.95], [6.003, 2.818, 6.953], [6.007, 4.231, 4.959], [3.994, 5.64, 0.993], [3.994, 7.071, 2.974], [6.002, 8.487, 2.974], [6.029, 9.935, 0.993], [3.995, 5.639, 4.964], [3.999, 7.078, 6.954], [6.007, 8.494, 6.954], [6.003, 9.912, 4.964]]}}, "second_layer": {"material": "Al0.25Ga0.75As", "cell": "one special quasirandom structure of 32 atoms", "unstrained_a_by_Vegards_law_A": 5.655, "mean_strain_in_plane_percent": 0.0, "strain_along_growth_axis_percent": -0.02, "mean_tensile_stress_in_plane_GPa": -0.0, "mean_bond_lengths_A": {"Al–As": 2.448, "Ga–As": 2.449}, "band_gap_eV": {"HSE06": 1.725, "HSE06 with spin–orbit coupling": 1.62}, "HSE06_valleys_above_conduction_edge_eV": {"Γ": [0.0], "L": [0.25, 0.25, 0.26, 0.27], "X": [0.33, 0.34, 0.33], "Δ": [0.34, 0.35, 0.34]}, "splitting_of_top_two_valence_bands_from_its_parents_under_this_strain_eV": 0.0, "small_cells_own_highest_level_above_the_valence_edge_eV": 0.002, "structure_before_relaxing": {"cell_A": [[7.997, 0.0, 0.0], [0.0, 11.31, 0.0], [0.0, 0.0, 7.997]], "symbols": ["Al", "As", "Al", "As", "Ga", "As", "Ga", "As", "Ga", "As", "Al", "As", "Ga", "As", "Ga", "As", "Ga", "As", "Al", "As", "Ga", "As", "Ga", "As", "Ga", "As", "Ga", "As", "Ga", "As", "Ga", "As"], "positions_A": [[0.0, 0.0, 1.0], [0.0, 1.414, 2.999], [1.999, 2.828, 2.999], [1.999, 4.241, 1.0], [0.0, 0.0, 4.998], [0.0, 1.414, 6.998], [1.999, 2.828, 6.998], [1.999, 4.241, 4.998], [0.0, 5.655, 1.0], [0.0, 7.069, 2.999], [1.999, 8.482, 2.999], [1.999, 9.896, 1.0], [0.0, 5.655, 4.998], [0.0, 7.069, 6.998], [1.999, 8.482, 6.998], [1.999, 9.896, 4.998], [3.999, 0.0, 1.0], [3.999, 1.414, 2.999], [5.998, 2.828, 2.999], [5.998, 4.241, 1.0], [3.999, 0.0, 4.998], [3.999, 1.414, 6.998], [5.998, 2.828, 6.998], [5.998, 4.241, 4.998], [3.999, 5.655, 1.0], [3.999, 7.069, 2.999], [5.998, 8.482, 2.999], [5.998, 9.896, 1.0], [3.999, 5.655, 4.998], [3.999, 7.069, 6.998], [5.998, 8.482, 6.998], [5.998, 9.896, 4.998]]}, "structure_after_relaxing": {"cell_A": [[7.997, 0.0, 0.0], [0.0, 11.31, 0.0], [0.0, 0.0, 7.996]], "symbols": ["Al", "As", "Al", "As", "Ga", "As", "Ga", "As", "Ga", "As", "Al", "As", "Ga", "As", "Ga", "As", "Ga", "As", "Al", "As", "Ga", "As", "Ga", "As", "Ga", "As", "Ga", "As", "Ga", "As", "Ga", "As"], "positions_A": [[0.001, -0.0, 1.0], [0.0, 1.414, 2.997], [1.999, 2.825, 3.0], [1.999, 4.241, 1.001], [-0.0, 0.0, 5.0], [-0.001, 1.416, 6.998], [1.999, 2.831, 6.994], [2.0, 4.243, 4.995], [-0.002, 5.656, 0.996], [0.001, 7.069, 2.998], [2.001, 8.482, 2.997], [1.998, 9.895, 0.999], [-0.002, 5.656, 5.0], [-0.0, 7.072, 6.996], [2.001, 8.483, 6.996], [1.999, 9.895, 4.997], [3.999, -0.003, 0.998], [3.999, 1.415, 2.998], [5.999, 2.825, 3.0], [5.998, 4.24, 1.0], [3.999, -0.001, 4.999], [4.0, 1.416, 6.996], [5.998, 2.831, 6.994], [5.997, 4.241, 4.996], [4.0, 5.656, 0.996], [3.997, 7.067, 2.999], [5.996, 8.479, 2.998], [6.0, 9.895, 0.998], [4.0, 5.656, 5.0], [3.998, 7.07, 6.995], [5.996, 8.481, 6.997], [5.998, 9.895, 4.998]]}}, "superlattice_before_relaxing": {"cell_A": [[7.997, 0.0, 0.0], [0.0, 11.31, 0.0], [0.0, 0.0, 31.876]], "symbols": ["Si", "Si", "Ge", "Ge", "Ge", "Ge", "Si", "Ge", "Ge", "Ge", "Ge", "Ge", "Ge", "Ge", "Ge", "Ge", "Ge", "Ge", "Ge", "Ge", "Ge", "Ge", "Ge", "Ge", "Ge", "Ge", "Ge", "Ge", "Ge", "Ge", "Ge", "Ge", "Si", "Si", "Ge", "Ge", "Ge", "Ge", "Si", "Ge", "Ge", "Ge", "Ge", "Ge", "Ge", "Ge", "Ge", "Ge", "Ge", "Ge", "Ge", "Ge", "Ge", "Ge", "Ge", "Ge", "Ge", "Ge", "Ge", "Ge", "Ge", "Ge", "Ge", "Ge", "Al", "As", "Al", "As", "Ga", "As", "Ga", "As", "Ga", "As", "Al", "As", "Ga", "As", "Ga", "As", "Ga", "As", "Al", "As", "Ga", "As", "Ga", "As", "Ga", "As", "Ga", "As", "Ga", "As", "Ga", "As", "Al", "As", "Al", "As", "Ga", "As", "Ga", "As", "Ga", "As", "Al", "As", "Ga", "As", "Ga", "As", "Ga", "As", "Al", "As", "Ga", "As", "Ga", "As", "Ga", "As", "Ga", "As", "Ga", "As", "Ga", "As"], "positions_A": [[0.004, 0.026, 1.015], [0.001, 1.394, 2.952], [1.968, 2.796, 2.974], [1.996, 4.214, 0.97], [0.004, 0.027, 4.941], [0.028, 1.417, 6.977], [1.994, 2.82, 6.953], [1.991, 4.208, 4.986], [0.005, 5.646, 0.988], [0.005, 7.064, 2.978], [1.995, 8.486, 2.974], [1.967, 9.928, 0.998], [0.005, 5.645, 4.968], [7.997, 7.071, 6.949], [1.99, 8.493, 6.954], [1.994, 9.905, 4.96], [3.994, 0.004, 0.989], [3.998, 1.416, 2.978], [6.03, 2.796, 2.973], [6.002, 4.237, 0.996], [3.994, 0.004, 4.968], [3.971, 1.439, 6.95], [6.003, 2.818, 6.953], [6.007, 4.231, 4.959], [3.994, 5.64, 0.993], [3.994, 7.071, 2.974], [6.002, 8.487, 2.974], [6.029, 9.935, 0.993], [3.995, 5.639, 4.964], [3.999, 7.078, 6.954], [6.007, 8.494, 6.954], [6.003, 9.912, 4.964], [0.004, 0.026, 8.957], [0.001, 1.394, 10.894], [1.968, 2.796, 10.916], [1.996, 4.214, 8.912], [0.004, 0.027, 12.883], [0.028, 1.417, 14.919], [1.994, 2.82, 14.895], [1.991, 4.208, 12.928], [0.005, 5.646, 8.931], [0.005, 7.064, 10.92], [1.995, 8.486, 10.916], [1.967, 9.928, 8.94], [0.005, 5.645, 12.91], [7.997, 7.071, 14.891], [1.99, 8.493, 14.896], [1.994, 9.905, 12.902], [3.994, 0.004, 8.931], [3.998, 1.416, 10.92], [6.03, 2.796, 10.915], [6.002, 4.237, 8.938], [3.994, 0.004, 12.91], [3.971, 1.439, 14.892], [6.003, 2.818, 14.895], [6.007, 4.231, 12.901], [3.994, 5.64, 8.935], [3.994, 7.071, 10.916], [6.002, 8.487, 10.916], [6.029, 9.935, 8.935], [3.995, 5.639, 12.906], [3.999, 7.078, 14.896], [6.007, 8.494, 14.896], [6.003, 9.912, 12.906], [0.001, 11.31, 16.884], [0.0, 1.414, 18.882], [1.999, 2.825, 18.884], [1.999, 4.241, 16.885], [7.997, 0.0, 20.884], [7.996, 1.416, 22.882], [1.999, 2.831, 22.879], [2.0, 4.243, 20.88], [7.996, 5.656, 16.88], [0.001, 7.069, 18.882], [2.001, 8.482, 18.881], [1.998, 9.895, 16.884], [7.996, 5.656, 20.884], [7.997, 7.072, 22.88], [2.001, 8.483, 22.88], [1.999, 9.895, 20.881], [3.999, 11.307, 16.882], [3.999, 1.415, 18.883], [5.999, 2.825, 18.884], [5.998, 4.24, 16.884], [3.999, 11.309, 20.883], [4.0, 1.416, 22.88], [5.998, 2.831, 22.879], [5.997, 4.241, 20.881], [4.0, 5.656, 16.881], [3.997, 7.067, 18.884], [5.996, 8.479, 18.882], [6.0, 9.895, 16.883], [4.0, 5.656, 20.884], [3.998, 7.07, 22.879], [5.996, 8.481, 22.881], [5.998, 9.895, 20.883], [0.001, 11.31, 24.879], [0.0, 1.414, 26.877], [1.999, 2.825, 26.88], [1.999, 4.241, 24.881], [7.997, 0.0, 28.88], [7.996, 1.416, 30.878], [1.999, 2.831, 30.874], [2.0, 4.243, 28.875], [7.996, 5.656, 24.876], [0.001, 7.069, 26.878], [2.001, 8.482, 26.877], [1.998, 9.895, 24.879], [7.996, 5.656, 28.88], [7.997, 7.072, 30.876], [2.001, 8.483, 30.876], [1.999, 9.895, 28.877], [3.999, 11.307, 24.878], [3.999, 1.415, 26.878], [5.999, 2.825, 26.88], [5.998, 4.24, 24.88], [3.999, 11.309, 28.879], [4.0, 1.416, 30.876], [5.998, 2.831, 30.874], [5.997, 4.241, 28.876], [4.0, 5.656, 24.876], [3.997, 7.067, 26.879], [5.996, 8.479, 26.878], [6.0, 9.895, 24.878], [4.0, 5.656, 28.88], [3.998, 7.07, 30.875], [5.996, 8.481, 30.876], [5.998, 9.895, 28.878]]}, "superlattice_after_relaxing": {"cell_A": [[7.997, 0.0, 0.0], [0.0, 11.31, 0.0], [0.0, 0.0, 31.876]], "symbols": ["Si", "Si", "Ge", "Ge", "Ge", "Ge", "Si", "Ge", "Ge", "Ge", "Ge", "Ge", "Ge", "Ge", "Ge", "Ge", "Ge", "Ge", "Ge", "Ge", "Ge", "Ge", "Ge", "Ge", "Ge", "Ge", "Ge", "Ge", "Ge", "Ge", "Ge", "Ge", "Si", "Si", "Ge", "Ge", "Ge", "Ge", "Si", "Ge", "Ge", "Ge", "Ge", "Ge", "Ge", "Ge", "Ge", "Ge", "Ge", "Ge", "Ge", "Ge", "Ge", "Ge", "Ge", "Ge", "Ge", "Ge", "Ge", "Ge", "Ge", "Ge", "Ge", "Ge", "Al", "As", "Al", "As", "Ga", "As", "Ga", "As", "Ga", "As", "Al", "As", "Ga", "As", "Ga", "As", "Ga", "As", "Al", "As", "Ga", "As", "Ga", "As", "Ga", "As", "Ga", "As", "Ga", "As", "Ga", "As", "Al", "As", "Al", "As", "Ga", "As", "Ga", "As", "Ga", "As", "Al", "As", "Ga", "As", "Ga", "As", "Ga", "As", "Al", "As", "Ga", "As", "Ga", "As", "Ga", "As", "Ga", "As", "Ga", "As", "Ga", "As"], "positions_A": [[-0.001, 0.057, 1.037], [0.0, 1.476, 2.94], [1.966, 2.88, 2.986], [1.995, 4.266, 0.972], [0.004, 0.102, 4.928], [0.029, 1.491, 6.965], [1.994, 2.894, 6.963], [1.991, 4.28, 4.999], [-0.001, 5.68, 1.013], [0.002, 7.154, 2.969], [1.995, 8.575, 2.974], [1.957, 9.962, 0.962], [0.005, 5.718, 4.956], [7.997, 7.144, 6.94], [1.99, 8.568, 6.959], [1.993, 9.98, 4.965], [3.999, 0.018, 1.012], [3.998, 1.502, 2.959], [6.032, 2.88, 2.974], [6.002, 4.265, 0.962], [3.993, 0.081, 4.954], [3.969, 1.514, 6.942], [6.003, 2.892, 6.959], [6.007, 4.303, 4.965], [3.999, 5.672, 1.026], [3.996, 7.161, 2.967], [6.003, 8.574, 2.983], [6.039, 9.959, 0.966], [3.994, 5.713, 4.952], [3.999, 7.152, 6.944], [6.007, 8.569, 6.961], [6.003, 9.99, 4.973], [0.004, 0.101, 8.942], [0.002, 1.466, 10.873], [1.967, 2.868, 10.925], [1.996, 4.287, 8.92], [0.005, 0.119, 12.863], [0.037, 1.464, 14.913], [1.995, 2.861, 14.872], [1.994, 4.289, 12.937], [0.005, 5.719, 8.924], [0.005, 7.138, 10.914], [1.995, 8.562, 10.925], [1.966, 10.003, 8.946], [0.007, 5.728, 12.907], [7.996, 7.097, 14.926], [1.998, 8.505, 14.857], [1.992, 9.993, 12.91], [3.994, 0.077, 8.923], [3.998, 1.489, 10.913], [6.031, 2.867, 10.924], [6.002, 4.31, 8.945], [3.994, 0.09, 12.91], [3.964, 1.474, 14.926], [6.003, 2.846, 14.862], [6.005, 4.317, 12.907], [3.994, 5.714, 8.925], [3.995, 7.148, 10.903], [6.004, 8.562, 10.927], [6.031, 10.009, 8.943], [3.993, 5.719, 12.887], [3.999, 7.094, 14.908], [5.999, 8.508, 14.859], [6.005, 10.001, 12.916], [0.007, 11.274, 16.873], [-0.001, 1.335, 18.901], [2.0, 2.738, 18.877], [2.0, 4.174, 16.87], [7.997, -0.073, 20.902], [7.996, 1.344, 22.897], [1.999, 2.761, 22.871], [2.0, 4.17, 20.866], [7.997, 5.627, 16.858], [0.005, 6.985, 18.899], [2.002, 8.393, 18.892], [2.005, 9.847, 16.914], [7.996, 5.584, 20.898], [7.998, 7.001, 22.889], [2.0, 8.414, 22.879], [1.999, 9.823, 20.879], [3.993, 11.298, 16.857], [3.999, 1.335, 18.905], [5.997, 2.741, 18.891], [5.998, 4.196, 16.911], [3.999, 11.236, 20.899], [3.999, 1.345, 22.889], [5.998, 2.761, 22.877], [5.997, 4.169, 20.879], [3.999, 5.629, 16.85], [3.995, 6.981, 18.898], [5.996, 8.391, 18.884], [5.992, 9.86, 16.907], [4.0, 5.583, 20.898], [3.998, 6.999, 22.89], [5.996, 8.41, 22.879], [5.997, 9.82, 20.878], [0.001, 11.24, 24.895], [-0.0, 1.341, 26.901], [1.999, 2.75, 26.871], [1.998, 4.167, 24.873], [7.997, -0.093, 28.898], [7.996, 1.352, 30.899], [1.998, 2.802, 30.906], [1.999, 4.16, 28.864], [7.996, 5.583, 24.879], [0.002, 6.996, 26.879], [2.001, 8.405, 26.864], [1.997, 9.825, 24.875], [7.996, 5.571, 28.873], [7.998, 7.032, 30.843], [1.992, 8.475, 30.907], [2.001, 9.812, 28.856], [3.999, 11.236, 24.881], [3.999, 1.344, 26.879], [5.998, 2.75, 26.871], [5.999, 4.167, 24.876], [3.999, 11.223, 28.869], [3.999, 1.373, 30.843], [5.999, 2.802, 30.902], [5.998, 4.159, 28.862], [4.0, 5.582, 24.882], [3.997, 6.992, 26.886], [5.996, 8.403, 26.865], [6.001, 9.826, 24.872], [4.0, 5.577, 28.889], [3.998, 7.044, 30.865], [6.005, 8.473, 30.909], [5.996, 9.811, 28.86]]}, "run_times": ["r²SCAN+rVV10 relaxation of a strained layer in VASP, 2 runs (32 atoms): 526 to 2,037 s each on 16 vCPUs (AMD EPYC, Intel Xeon).", "r²SCAN and HSE06 levels of a strained layer in VASP, 2 runs (32 atoms): 1,177 to 3,589 s each on 16 vCPUs (AMD EPYC).", "r²SCAN levels of a strained layer, without and with spin–orbit coupling, in VASP, 2 runs (32 atoms): 681 to 686 s each on 16 vCPUs (AMD EPYC).", "r²SCAN relaxation of the superlattice in VASP (128 atoms): 2,102 s on 60 vCPUs (AMD EPYC)."]}